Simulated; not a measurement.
{"formula": "TiCoZn2", "space_group": "P2_1/m", "property": "Bader charges", "method": {"name": "r²SCAN, with Bader's analysis of the density", "program": "our DFT code", "known_error": "In our tests on over 100 crystals, our DFT code's and VASP's mean charges of an element differed by 0.01 e in the median, and by about 0.3 e at most, in perchlorates, where our DFT code's match a calculation with all the electrons."}, "notes": ["Sites are numbered by element in the order of the structure's list, and are given only where an element's atoms differ by 0.05 e or more.", "A Bader charge is not an oxidation state: in a salt it's usually smaller, and in an alloy it also counts how the atoms share the space.", "Our own script averages the atoms' charges, and gives any maximum of the density on a bond between two like atoms of a non-metal or metalloid to those atoms.", "Electrons between the atoms, as in an electride, count as an atom's unless the density has a maximum there.", "The remaining notes are on the crystal's structure and ground state.", "r²SCAN puts the magnetic metals Cr, Fe and Co too low in energy beside many of their compounds, so one that has been made can seem unstable, most of all where that element is among its competing phases.", "r²SCAN can give a metal moments that are too large, or that the real one lacks, and can choose the wrong order."], "values": {"mean_charges_e": {"Ti": 1.32, "Co": -0.71, "Zn": -0.31}, "charges_of_unlike_sites_e": {"Zn1": -0.39, "Zn2": -0.22}, "mean_basin_volumes_Å3": {"Ti": 10.2, "Co": 15.1, "Zn": 14.3}}, "structure": {"cell": {"a": 5.276, "b": 4.18, "c": 5.369, "beta": 114.29}, "sites": [["Ti", "2e", 0.1395, 0.25, 0.3715], ["Co", "2e", 0.6502, 0.25, 0.361], ["Zn", "2e", 0.1945, 0.25, 0.8777], ["Zn", "2e", 0.6623, 0.25, 0.8394]], "relaxed_in": "r²SCAN", "starting_structure": "a calculated one from the Alexandria database"}, "ground_state": {"method": "r²SCAN", "program": "our DFT code", "energy_above_hull_meV_per_atom": 61, "magnetic_order": "antiferromagnetic"}, "run_times": {"this_property": ["Our DFT code, r²SCAN single point with Bader charges (16 atoms, 400 k-points, spin-polarised): 71 s on 16 vCPUs (Intel Xeon)."]}}